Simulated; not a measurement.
{"formula": "WCo7", "space_group": "P-6m2", "property": "optical response and colour of a metal", "method": {"name": "r²SCAN", "program": "dft", "known_error": "In our tests on 21 metals, its reflectance near 633 nm missed the measured one by 4 percentage points in the median, but by 19 to 28 in copper, TiN and AuAl₂, and in an earlier test by 38 in VN."}, "notes": ["The spectrum is that of independent particles, without local fields or spin–orbit coupling. The free electrons' damping isn't calculated, but taken as 0.1 eV. The transitions between bands are smeared by 0.1 eV, and their lifetimes, which would smooth peaks and dips, are left out.", "A reflectance is a flat surface's at normal incidence, and the colour is that of its mirror reflection in daylight. They and ε are means over polarisations. The film is free-standing and has that mean ε, and the sunlight is AM1.5G. The sphere is far smaller than the wavelength, and a value for a range is a mean over photon energy.", "These are the figures of the magnetic order that is given, and can change much with that order. The plasma energy and colour can be far off if the moments are false.", "The lowest plasmon is taken as the first energy at which ε₁ rises through zero with an ε₂ under 2, or under 5 if that zero is sharp. The strongest peak of energy loss can lie far higher. Over 8 eV ε₁ often grazes zero, so the plasmon can be many eV wide, and another zero could have counted. Its energy hasn't been tested against measurement.", "The remaining notes are on the crystal's structure and ground state.", "r²SCAN puts the magnetic metals Cr, Fe and Co too low in energy beside many of their compounds, so one that has been made can seem unstable, most of all where that element is among its competing phases.", "r²SCAN can give a metal moments that are too large, or that the real one lacks, and can choose the wrong order."], "structure": {"cell": {"a": 5.03, "c": 4.048}, "sites": [["W", "1a", 0, 0, 0], ["Co", "1d", "1/3", "2/3", 0.5], ["Co", "3j", 0.4991, 0.5009, 0], ["Co", "3k", 0.8277, 0.1723, 0.5]], "relaxed_in": "r²SCAN", "starting_structure": "an ordered model of a disordered alloy, made by putting other elements into a structure from the Materials Project or the Crystallography Open Database and relaxing it with the learned potential PET-OMat"}, "values": {"unscreened_plasma_energy_of_free_electrons_eV": 3.79, "least_unscreened_plasma_energy_over_polarisations_eV": 3.2, "polarisation_of_plasmon_and_onset": "along c", "lowest_plasmon_eV": 15.49, "interband_onset_eV": null, "reflectance_percent": {"450 nm": 66, "550 nm": 64, "633 nm": 66, "650 nm": 65}, "permittivity_at_633_nm": {"ε1": 1.2, "ε2": 46}, "interband_ε2": {"0.5 eV": 68, "0.75 eV": 58, "1 eV": 41, "1.25 eV": 45, "1.5 eV": 47, "2 eV": 45, "3 eV": 26, "5 eV": 7.5}, "colour_CIELAB": {"L*": 84, "a*": 1, "b*": -1, "C*": 1}, "sunlight_absorbed_by_an_opaque_piece_percent": 35, "daylight_through_a_10_nm_film_percent": 10, "width_of_hyperbolic_range_eV": 0.0, "absorption_of_a_small_sphere_in_water_um2_per_um3": {"400 to 700 nm": 7.5, "700 to 1350 nm": 2.9}, "mean_interband_ε2_from_800_to_2500_nm": 50}, "ground_state": {"method": "r²SCAN", "program": "dft", "energy_above_hull_meV_per_atom": 161, "magnetic_order": "ferromagnetic"}, "notes_on_the_results": {"notes": ["The free electrons' plasma energy is 3.79 eV (3.2 across c and 4.7 along c). The plasmon is given for light polarised along c, where the crystal conducts best. That polarisation's ε₁ first rises through zero at 1.05 eV, but with an ε₂ of 35 that is too damped to count as a plasmon. The lowest zero that is sharp, or has little loss, is the plasmon at 15.49 eV.", "For light polarised along c, the ε₂ of the transitions between bands is already over 1 at 0.3 eV, the lowest energy that is looked at, so no onset is given. A clear window, in which it stays under 1 just above the plasmon, is looked for only where the plasmon lies under 5 eV.", "At 633 nm, by axis, ε is 2.2 + 51i across c and −0.69 + 36i along c. Depending on the polarisation, it reflects 67% across c and 63% along c, a contrast of 4 points.", "The absorption of a small sphere of it in water has no strong, clear peak between 0.5 and 5 eV, but rises to 64 μm² per μm³ by 5 eV. The sphere's plasmon needs ε₁ near −3.5 and a small ε₂.", "From 0.50 eV to 1.05 eV, ε₁ is negative for one polarisation and positive for another, and that is the widest of several such stretches. But to count as hyperbolic it has to be larger in size than ε₂ in both, and no such range is 0.05 eV wide. Within that stretch it comes nearest at 0.93 eV, where ε is 11 + 49i across c and −9.3 + 43i along c."]}, "run_times": {"this_property": ["r²SCAN single point with independent-particle optics (8 atoms, 1,200 k-points, 70 empty bands, spin-polarised): 52 min on 4 vCPUs (AMD EPYC)."]}}